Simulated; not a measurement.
{"material": "amorphous Hf₆₁La₃₁Zr₈ oxide", "nominal_atomic_percent": {"Hf": 21.44, "La": 10.9, "O": 64.85, "Zr": 2.81}, "how_its_cells_were_made": "The learned potential PET-MAD-S 1.6 cooled 6 melts of about 99 atoms (starting temperature 4200 to 4500 K) at 97 to 280 K/ps, with its pressure corrected to DFT's, to 45% of their starting temperature, and then to 300 K in a few ps. VASP, in r²SCAN+rVV10 without spin, then relaxed each glass's atoms and volume at 0 K. Springs kept the hot anions from pairing. So fast a quench leaves more disorder than a real glass has, and the composition may really crystallise or unmix.", "cell": "Number 1 of 6. One cell's values scatter about the glass's.", "atoms_in_the_cell": {"Hf": 21, "La": 10, "O": 63, "Zr": 3}, "structure": {"method": "A learned potential's quench, last relaxed in r²SCAN+rVV10 by our DFT code.", "cubic_cell_side_angstrom": 10.984, "positions_angstrom": {"Hf": [[6.83, 7.23, 1.05], [6.17, 10.88, 0.19], [1.12, 6.83, 3.24], [9.72, 5.06, 0.58], [7.08, 0.92, 3.79], [10.0, 8.17, 1.1], [1.96, 7.56, 9.73], [5.12, 8.2, 9.45], [7.62, 3.81, 2.59], [2.74, 9.56, 1.23], [8.8, 8.37, 4.32], [4.58, 5.72, 2.81], [9.66, 4.97, 4.95], [2.28, 4.29, 0.75], [3.65, 1.28, 9.64], [0.02, 8.7, 7.37], [10.84, 2.7, 2.5], [6.21, 7.56, 6.05], [9.07, 0.28, 6.2], [0.74, 1.83, 7.27], [0.97, 10.24, 4.16]], "La": [[2.96, 7.19, 6.33], [4.66, 9.17, 3.72], [8.09, 6.03, 8.24], [5.53, 3.94, 10.2], [2.44, 3.54, 4.81], [5.92, 3.63, 6.12], [8.82, 2.45, 9.36], [5.21, 0.31, 6.76], [0.43, 0.06, 10.11], [4.04, 1.64, 2.36]], "O": [[10.55, 9.15, 2.88], [8.75, 6.82, 0.12], [7.3, 1.46, 5.7], [1.99, 2.92, 2.42], [5.8, 5.81, 6.95], [7.22, 3.87, 8.52], [10.13, 1.43, 0.71], [7.29, 0.02, 1.86], [3.52, 8.31, 10.85], [10.22, 6.75, 4.16], [4.96, 2.13, 8.43], [2.14, 0.86, 8.38], [3.61, 7.21, 8.59], [1.36, 8.74, 5.64], [8.27, 8.13, 2.28], [2.47, 0.31, 0.26], [8.15, 6.93, 5.74], [1.62, 5.56, 10.14], [0.51, 0.49, 5.72], [8.77, 2.03, 2.86], [9.47, 8.03, 8.55], [4.32, 4.28, 1.29], [4.78, 6.95, 4.61], [9.79, 9.28, 5.83], [7.66, 0.42, 9.9], [0.11, 0.73, 3.0], [8.75, 10.7, 4.13], [4.51, 4.36, 4.23], [8.0, 3.86, 0.5], [6.7, 8.17, 8.11], [5.18, 1.64, 0.19], [6.6, 5.53, 2.19], [4.86, 10.36, 9.44], [1.4, 9.21, 8.71], [6.16, 2.51, 2.96], [1.52, 3.65, 7.03], [6.86, 8.85, 4.58], [7.57, 10.47, 7.28], [4.65, 8.98, 6.33], [4.63, 10.28, 1.5], [9.68, 1.97, 7.04], [9.8, 4.82, 9.55], [5.27, 0.31, 4.21], [5.11, 7.59, 1.98], [0.98, 8.75, 0.32], [0.04, 6.47, 1.49], [10.01, 5.05, 6.92], [2.22, 8.46, 2.96], [3.06, 3.09, 10.31], [10.96, 3.49, 4.42], [10.05, 10.54, 8.14], [6.75, 8.92, 10.7], [2.63, 10.84, 3.27], [9.54, 4.53, 2.58], [2.55, 5.8, 2.2], [0.17, 2.61, 9.05], [7.83, 4.27, 4.62], [9.5, 9.85, 0.16], [0.95, 6.81, 7.9], [0.29, 3.8, 0.78], [4.04, 2.19, 5.81], [5.94, 6.45, 10.3], [1.83, 5.85, 4.8]], "Zr": [[0.48, 4.78, 8.4], [9.37, 0.1, 1.98], [8.18, 9.59, 8.96]]}}, "density": {"method": "The volume that VASP's r²SCAN+rVV10 gave after the learned potential's quench.", "known_error": "It was 4% from the measured density (root mean square) in 45 oxide glasses and dense films.", "g_per_cm3": 8.04}, "thermal_conductivity": {"method": "Calculated by the harmonic theory of Allen and Feldman, in r²SCAN+rVV10 without spin, by our plane-wave PAW DFT code. That relaxed the cell's atoms again at its volume, to 0.003 eV/Å, and found its force constants by perturbation theory, at 500 eV and Γ. They were interpolated to 4×4×4 wavevectors, with the long-ranged forces of the Born charges. A mode's diffusivity sums its couplings to the others by the heat flux, and we gave that sum's delta function a Gaussian's standard deviation of 1 meV, which is four spacings of the lower half of the modes. The modes have Bose–Einstein statistics, and the structure is frozen at every temperature. Anharmonicity, the long free paths of sound waves, any electrons' heat and a film's interfaces are left out.", "known_error": "It usually reads low, and it failed its check on films. For about 55 bulk oxide glasses at room temperature, it gave a median 0.8 of the measured value, and 0.65 to 1.1 for eight in ten. About a quarter of those were measured as diffusivities, which we multiplied by our own heat capacities. For 19 oxide and nitride films the median was 0.8 too, but that range was 0.5 to 1.6, and it predicted the changes between one laboratory's films no better than assuming none. In–Zn and In–Ga–Zn oxides read 0.45 to 0.75, and no oxide of Hf or Zr could be checked. Other temperatures are nearly unchecked, and the cold values can be much lower still, as Si₃N₄'s was at 100 K.", "at_300_k_w_per_m_k": 0.812, "along_x_y_and_z_at_300_k_w_per_m_k": [0.846, 0.815, 0.777], "by_temperature_w_per_m_k": {"100 K": 0.427, "150 K": 0.578, "200 K": 0.686, "250 K": 0.76, "300 K": 0.812, "400 K": 0.876, "500 K": 0.91, "600 K": 0.93}}, "dielectric_response": {"method": "Perturbation theory in r²SCAN+rVV10 by our DFT code, on a shifted 2×2×2 mesh, with the ions' part from the harmonic modes at Γ. One soft mode can dominate that part in a cell.", "known_error": "These weren't themselves checked against measurements. In 356 oxide cells both constants were a median 2% above those of a method in VASP, whose static constant erred by about 25% against measured oxides. That one was 1.6 to 1.8 times too high for five of nine films with much La or Zr, and only 0.4 to 0.6 of the four highest measured constants, those of Nb₂O₅, SrTa₂O₆, LaLuO₃ and a bismuth borate.", "electronic_dielectric_constant": 4.34, "static_dielectric_constant": 21.7, "mean_born_charges_e": {"Hf": 4.93, "La": 4.26, "O": -2.55, "Zr": 4.96}}, "notes_on_the_results": {"remarks": ["1 of the 6 melts showed Bragg peaks at first, and ended amorphous only when cooled again, faster."]}, "run_times": ["r²SCAN+rVV10 relaxation, perturbation theory with a field and Allen–Feldman sums in our DFT code (97 atoms): 810 s on 16 vCPUs (AMD EPYC)."]}